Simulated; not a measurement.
{"formula": "LaScP2", "space_group": "R-3m", "property": "band gap", "method": {"name": "HSE06, without phonons or spin–orbit coupling", "program": "dft", "known_error": "In our tests HSE06 closed several narrow gaps, of up to 0.3 eV, and an optical one of 0.75 eV. A zero can also be false where the real crystal has a lower symmetry."}, "values": {"band_gap_eV": 0.0}, "structure": {"cell": {"a": 4.038, "c": 19.672}, "sites": [["La", "3a", 0, 0, 0], ["Sc", "3b", 0, 0, 0.5], ["P", "6c", 0, 0, 0.2402]], "relaxed_in": "r²SCAN", "starting_structure": "a calculated one from the Alexandria database"}, "ground_state": {"method": "r²SCAN", "program": "dft", "energy_above_hull_meV_per_atom": 69, "band_gap_eV": 0.0, "magnetic_order": "none"}, "notes_on_the_results": {"notes": ["The valence and conduction bands overlap, by at least 0.47 eV."]}, "run_times": {"this_property": ["HSE06 single point with band energies (4 atoms, 196 k-points, bands at 1 k-point): 14 s on 16 vCPUs (AMD EPYC)."]}}